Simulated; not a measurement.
{"formula": "BeSe", "space_group": "P6_3/mmc", "property": "effective masses", "method": {"name": "r²SCAN without spin–orbit coupling or phonons, as the bare bands' conductivity masses, averaged over each edge's carriers at 300 K", "program": "The DFT code and BoltzTraP2 26.3.1", "known_error": "In our tests against HSE06 with spin–orbit coupling, r²SCAN's mean masses were 8% off for the electrons of 12 semiconductors and 13% off for the holes of nine, which were mostly too light."}, "notes": ["A carrier's mass is the harmonic mean over directions.", "The distance to the next band is the least at one k-point, among the states within 0.1 eV of the edge."], "structure": {"cell": {"a": 3.514, "c": 5.549}, "sites": [["Be", "2a", 0, 0, 0], ["Se", "2c", "1/3", "2/3", 0.25]], "relaxed_in": "r²SCAN", "starting_structure": "a calculated one from the Open Quantum Materials Database"}, "values": {"electron_mass_mₑ": 0.38, "electron_masses_by_direction_mₑ": {"in the ab plane": 0.45, "along c": 0.29}, "electron_density_of_states_mass_mₑ": 0.62, "effective_density_of_conduction_states_at_300_K_per_cm3": 1.2e+19, "conduction_bottom_at": "K", "distance_to_the_next_conduction_band_eV": "over 5", "hole_mass_mₑ": 0.43, "hole_masses_by_direction_mₑ": {"in the ab plane": 2.4, "along c": 0.16}, "hole_density_of_states_mass_mₑ": 1.0, "effective_density_of_valence_states_at_300_K_per_cm3": 2.7e+19, "valence_top_at": "Γ", "distance_to_the_next_valence_band_eV": 0.3}, "ground_state": {"method": "r²SCAN", "program": "dft", "energy_above_hull_meV_per_atom": 565, "magnetic_order": "none"}, "notes_on_the_results": {"notes": ["Electrons, whose edge lies at K: 0.45 mₑ in the ab plane and 0.29 along c, with a harmonic mean of 0.38. Their density-of-states mass, with all bands and valleys, is 0.62 mₑ. At the edge's own wavevector, the next band lies 6.96 eV higher. Among the states within 0.1 eV of the edge, that vertical distance falls to about 6.23 eV.", "The remaining notes are on the crystal's structure and ground state.", "The crystal lies 565 meV per atom above another structure of this formula, one from the Materials Project in space group F-43m.", "At its size, the gap in r²SCAN is typically 20 to 40% too narrow, by our tests, and can be under half the real one."]}, "run_times": {"this_property": ["r²SCAN single point with band energies, 6 runs (4 atoms, 486 k-points): from 4 s (bands at 95 k-points) to 9 s (bands at 320 k-points) on 4 vCPUs (AMD EPYC), summing to 41 s.", "BoltzTraP2, band interpolation and Boltzmann transport (4 atoms, 3 bands, 455 irreducible k-points): 57 s on 4 vCPUs (Intel Xeon).", "Together these used 6.5 vCPU-minutes."]}}